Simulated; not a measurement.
{"formula": "Rb3Sb2Br9", "space_group": "P2_1/c", "property": "relaxed structure and formation energy", "method": {"name": "r²SCAN+rVV10", "program": "dft"}, "notes": ["A learned potential took the relaxation's first steps, and DFT finished it. No distortion of lower symmetry was looked for, except any that an order of spins or orbitals brings, so the crystal may be unstable against one.", "The values with spin–orbit coupling rest on a further run, with no atom moved. All the others leave it out.", "The hull is built from a list of measured and predicted phases of these elements, in the same method. Most of those were relaxed by a learned potential and then loosely by DFT, which in a few left the potential's cell as it was.", "A label such as Rb1 counts that element's sites, in the structure's order.", "The formation energy is relative to bcc Rb, rhombohedral Sb and solid Br₂.", "The gap of a halide in r²SCAN+rVV10 is typically 25 to 35% too narrow, by our tests.", "With spin–orbit coupling a gap in r²SCAN+rVV10 is usually too narrow, so it needn't be nearer the real one than the gap without."], "caution": "Some of these results are doubtful; see the notes after them.", "structure": {"cell": {"a": 13.601, "b": 7.556, "c": 23.527, "beta": 124.83}, "sites": [["Rb", "4e", 0.0469, 0.0262, 0.3969], ["Rb", "4e", 0.3062, 0.5216, 0.7758], ["Rb", "4e", 0.38, 0.0182, 0.0639], ["Sb", "4e", 0.1761, 0.5071, 0.3429], ["Sb", "4e", 0.3179, 0.5065, 0.1547], ["Br", "4e", 0.0529, 0.6781, 0.7563], ["Br", "4e", 0.0935, 0.5642, 0.4204], ["Br", "4e", 0.1427, 0.1987, 0.5588], ["Br", "4e", 0.1841, 0.7009, 0.6086], ["Br", "4e", 0.2428, 0.0735, 0.7465], ["Br", "4e", 0.2942, 0.2148, 0.4132], ["Br", "4e", 0.3711, 0.7068, 0.4227], ["Br", "4e", 0.4028, 0.5566, 0.0774], ["Br", "4e", 0.477, 0.1942, 0.2207]], "relaxed_in": "r²SCAN+rVV10", "before_relaxation": {"source": "a calculated one from the Materials Project", "space_group": "P2_1/c", "cell": {"a": 13.696, "b": 7.688, "c": 23.628, "beta": 124.47}, "sites": [["Rb", "4e", 0.0473, 0.022, 0.3967], ["Rb", "4e", 0.3048, 0.5226, 0.7753], ["Rb", "4e", 0.3799, 0.0145, 0.064], ["Sb", "4e", 0.1745, 0.505, 0.3417], ["Sb", "4e", 0.32, 0.5026, 0.1561], ["Br", "4e", 0.0509, 0.6861, 0.7542], ["Br", "4e", 0.0945, 0.5661, 0.4198], ["Br", "4e", 0.1473, 0.1989, 0.5597], ["Br", "4e", 0.186, 0.7108, 0.6099], ["Br", "4e", 0.241, 0.0803, 0.7457], ["Br", "4e", 0.2925, 0.2201, 0.4135], ["Br", "4e", 0.367, 0.7036, 0.4196], ["Br", "4e", 0.4053, 0.5565, 0.0796], ["Br", "4e", 0.479, 0.193, 0.2212]]}}, "values": {"formation_energy_eV_per_atom": -1.288, "energy_above_hull_meV_per_atom": 0, "cohesive_energy_eV_per_atom": 2.82, "band_gap_eV": 2.36, "gap_is_direct": false, "least_direct_gap_eV": 2.41, "density_g_per_cm3": 4.08, "volume_Å3_per_atom": 35.44, "magnetic_order": "none", "formation_energy_with_spin_orbit_eV_per_atom": -1.282, "band_gap_with_spin_orbit_eV": 2.17, "least_direct_gap_with_spin_orbit_eV": 2.17, "dimensions_of_bonding": 3, "is_polar": false, "nearest_neighbours_Å": {"Sb–Br": 2.65, "Rb–Br": 3.4}, "neighbours": {"Rb1": "10 Br at 3.47 to 4.29 Å [2 more Br at 4.75 to 4.87 Å]", "Rb2": "9 Br (8 at 3.42 to 3.78 and 1 at 4.23 Å) [1 more Br at 4.76 Å]", "Rb3": "9 Br at 3.40 to 4.08 Å [1 more Br at 4.53 Å]", "Sb1 and Sb2": "6 Br at 2.65 to 3.01 Å", "Br1 and Br9": "2 Sb at 2.95 to 3.01 Å (148 to 151° apart) and 3 Rb at 3.40 to 3.77 Å", "Br2": "1 Sb at 2.67 Å and 3 Rb (1 at 3.46, 1 at 3.53 and 1 at 4.10 Å)", "Br3, Br4, Br6 and Br7": "1 Sb at 2.65 to 2.68 Å and 3 Rb at 3.47 to 3.82 Å", "Br5": "2 Sb at 2.93 and 2.95 Å (156° apart) and 3 Rb (1 at 3.47, 1 at 3.51 and 1 at 4.23 Å)", "Br8": "1 Sb at 2.68 Å and 4 Rb (2 at 3.50 to 3.51 and 2 at 4.08 to 4.29 Å)"}, "lowest_mixture_of_other_formulas": [{"formula": "Rb3SbBr6", "space_group": "Pnma", "share_of_atoms": 0.571, "formation_energy_eV_per_atom": -1.505, "structure_is_by_analogy": true}, {"formula": "RbSb2Br7", "space_group": "P-1", "share_of_atoms": 0.429, "formation_energy_eV_per_atom": -0.956, "structure_is_by_analogy": true}], "energy_above_that_mixture_meV_per_atom": -19}, "measured": ["Measured on Rb3Sb2Br9 (P-3m1): optical gap 2.48 eV (at an unstated temperature).", "Measured on Rb3Sb2Br9 (P-3m1): optical gap 2.48 eV.", "Measured on Rb3Sb2Br9 (trigonal): optical gap 2.48 eV.", "Measured on Rb3Sb2Br9 (P-3m1): volume 37.89 Å³/atom (diffraction)."], "notes_on_the_results": {"notes": ["Through its 6 Br, each Sb shares corners with 3 Sb (Sb–Br–Sb 148 to 156°). That count leaves out Rb.", "Another structure of this formula, one from the Materials Project in space group P-3m1, lies 14 meV per atom above the crystal.", "The relaxed crystal is itself among the listed phases, one from the Materials Project, and the Materials Project or the COD lists a sample in its space group.", "No moments survive from a start with parallel spins.", "The band gap is indirect, from Γ to a point near k = (0.22, 0.23, −0.48). At their nearest, the two edges' k-points lie 0.23 Å⁻¹ apart. The least direct gap lies at Γ. Here k is in the reciprocal axes of the conventional cell.", "Its band edges weren't searched for again with spin–orbit coupling, so its gap with that may be too wide."], "on_the_method": {"known_error": "On compounds with a large volume per atom in our tests, it missed measured formation enthalpies by 0.06 eV per atom and volumes by 1.7% on average. Its competing phases and elements may have used any of our builds. Put on one zero, their energies agreed within 0.13 meV per atom in nine of ten, but about one magnetic run in fifty ended in another state."}}, "run_times": {"relaxation_and_ground_state": ["The learned potential PET-MAD, first guess at the structure, which DFT may not use (56 atoms): 14 s on 4 vCPUs (Intel Xeon).", "r²SCAN+rVV10 single point, 2 runs (56 atoms): 8 s (4 k-points) and 26 s (6 k-points, spin-polarised) on 16 vCPUs.", "r²SCAN+rVV10 relaxation, 2 runs (56 atoms): 23 s (6 k-points, 7 steps) and 28 s (24 k-points, 2 steps) on 16 vCPUs (AMD EPYC).", "r²SCAN+rVV10 single point with band energies, 3 runs (56 atoms, 6 k-points): from 29 s (bands at 17 k-points) to 55 s (bands at 48 k-points) on 16 vCPUs (AMD EPYC), summing to 2.0 min.", "r²SCAN+rVV10+SOC single point with band energies (56 atoms, 4 k-points, bands at 13 k-points): 70 s on 16 vCPUs (AMD EPYC).", "Together these used 74 vCPU-minutes."]}}